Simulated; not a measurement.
{"formula": "KHIF", "space_group": "Cm", "property": "orbital make-up of the electronic states", "method": {"name": "r²SCAN+rVV10, with Löwdin's projections of the states", "program": "our DFT code", "known_error": "In our tests on 61 crystals, our DFT code and VASP agreed within 0.05 eV on a centre and 1 point on a share nine times in ten, but another choice of orbitals often changes a share by 10 to 60% of itself, and typically moves a centre by 0.1 eV, or by 0.3 for an early metal's d and 0.7 for a metal's p."}, "notes": ["Our DFT code projects the states on free atoms' orbitals, made orthogonal by Löwdin's method, and our own script averages over energy, so counts and shares are approximate.", "A shell's centre is the mean energy of the middle 80% of its filled states, over all its element's atoms, and its marks are the means around their 10% and 90% points. Its count includes its share of the bonds, so a formally empty shell has one too.", "Energies are from the valence-band top, and states are counted down to −12 eV, or −17 for K 3p. A shell may have gaps between its marks, so its centre is a mean and needn't be a level. Weight in a distant band can pull a mark far out, and the centre too.", "The shares of the highest filled and the lowest empty state are means over any states that are degenerate with them. Those within 0.3 eV can differ, since a flatter band nearby can outweigh that state.", "These states are calculated without spin–orbit coupling, which would split I 5p.", "The remaining notes are on the crystal's structure and ground state.", "The gap of a halide in r²SCAN+rVV10 is typically 25 to 35% too narrow, by our tests.", "With spin–orbit coupling a gap in r²SCAN+rVV10 is usually too narrow, so it needn't be nearer the real one than the gap without."], "caution": "Some of these results are doubtful; see the notes after them.", "values": {"filled_shells": {"K 3p": {"electrons_per_atom": 6.0, "centre_eV": -12.31, "lower_mark_eV": -12.4, "upper_mark_eV": -12.2}, "H 1s": {"electrons_per_atom": 0.4, "centre_eV": -7.4, "lower_mark_eV": -10.2, "upper_mark_eV": -1.0}, "I 5p": {"electrons_per_atom": 5.6, "centre_eV": -0.61, "lower_mark_eV": -1.2, "upper_mark_eV": -0.2}, "F 2p": {"electrons_per_atom": 5.6, "centre_eV": -5.45, "lower_mark_eV": -8.1, "upper_mark_eV": -4.6}}, "shares_within_0.3_eV_of_the_valence_band_top_percent": {"I 5p": 98, "F 2p": 1, "the rest": 1}, "shares_within_0.3_eV_of_the_conduction_band_bottom_percent": {"H 1s": 7, "I 5p": 3, "F 2p": 1, "the rest": 89}, "shares_of_the_highest_filled_state_percent": {"I 5p": 98, "F 2p": 1, "the rest": 1}, "shares_of_the_lowest_empty_state_percent": {"H 1s": 7, "F 2p": 1, "I 5p": 1, "the rest": 91}}, "structure": {"cell": {"a": 7.877, "b": 4.978, "c": 4.859, "beta": 92.13}, "sites": [["K", "2a", 0, 0, 0], ["H", "2a", 0.4068, 0, 0.2579], ["I", "2a", 0.6487, 0, 0.5306], ["F", "2a", 0.3381, 0, 0.0885]], "relaxed_in": "r²SCAN+rVV10", "starting_structure": "a calculated one from the Alexandria database"}, "ground_state": {"method": "r²SCAN+rVV10", "program": "our DFT code", "energy_above_hull_meV_per_atom": 11, "magnetic_order": "none"}, "notes_on_the_results": {"notes": ["What a shell has below the lowest energy that is counted, as in the 2s bands of N, O and F, is left out, so its count can be short. That limit may run through a band here, so the marks and centres of H 1s may depend on it.", "The highest energy at which K 3p holds most of the states is −12.23 eV, and the next band begins 1.25 eV above that.", "The rest of the states lies in shells that aren't named, such as most elements' outer s, or in no orbital, as between the atoms. At the conduction-band bottom it is so large that the named shells are a poor description. Most metals' empty p shells aren't projected on, so their neighbours' counts and shares take in part of that weight."]}, "run_times": {"this_property": ["Our DFT code, r²SCAN+rVV10 single point with density of states (4 atoms, 180 k-points, 2,028-point k-mesh for the density of states): 26 s on 16 vCPUs (Intel Xeon)."]}}